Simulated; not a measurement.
{"series": "Competing phases: rutile TiO₂ with n times 1 Zr for Ti, with its cations in a quasi-random order, stress-free", "what_changes": "the share", "about": "These values are gathered from the members' own records, and the series may have further members that aren't given here. A pair of members is compared in the methods that have both. The methods disagree on it if two put it in opposite orders, each by more than any stated margin, and it's otherwise too close to tell if one is within that margin. Signs are counted likewise. A percentage is null where the mean size is within the margin. Agreement between methods doesn't show that they're right.", "quantities": [{"quantity": "the anatase phase's energy over the rutile one's, in meV per formula unit", "methods_and_checks": [{"for": ["n = 0"], "about": "DFT in VASP at 0 K, in small ordered cells, from structures that the learned potential PET-MAD proposed. Each functional has its own relaxations, but for HSE06, which is on the r²SCAN+rVV10 structures. Of the checks against measurements that bear on such cells, r²SCAN+rVV10 passed none and missed 1, as the members' records say. Every method here puts undoped anatase, brookite and α-PbO₂-type TiO₂ below rutile, though all three are measured to lie above it."}, {"for": ["n = 1 in 16 formula units, Ti₁₅ZrO₃₂", "n = 1 in 8 formula units, Ti₇ZrO₁₆", "n = 2 in 8 formula units, Ti₆Zr₂O₁₆", "n = 3 in 8 formula units, Ti₅Zr₃O₁₆", "n = 4 in 8 formula units, Ti₄Zr₄O₁₆", "n = 5 in 8 formula units, Ti₃Zr₅O₁₆", "n = 6 in 8 formula units, Ti₂Zr₆O₁₆"], "about": "DFT in VASP at 0 K, in small ordered cells, from structures that the learned potential PET-MAD proposed. Each functional has its own relaxations, but for HSE06, which is on the r²SCAN+rVV10 structures. Of the checks against measurements that bear on such cells, r²SCAN+rVV10 passed none and missed 1, as the members' records say. A doped cell is one arrangement in one shape of cell, either of which can decide the sign of a change. Every method here puts undoped anatase, brookite and α-PbO₂-type TiO₂ below rutile, though all three are measured to lie above it."}], "members": [{"member": "n = 0", "r²SCAN+rVV10": -4.3, "PBEsol": -62.8, "LDA": -34.6, "HSE06": -91.3}, {"member": "n = 1 in 16 formula units, Ti₁₅ZrO₃₂", "r²SCAN+rVV10": -3.5, "PBEsol": -63.4, "LDA": -34.6, "HSE06": -95.0}, {"member": "n = 1 in 8 formula units, Ti₇ZrO₁₆", "r²SCAN+rVV10": -6.5, "PBEsol": -65.7, "LDA": -39.4, "HSE06": -93.4}, {"member": "n = 2 in 8 formula units, Ti₆Zr₂O₁₆", "note": "As the cell repeats, its added Zr atoms form endless rows of sites under 4.7 Å apart.", "r²SCAN+rVV10": -7.0, "PBEsol": -68.3, "LDA": -41.2, "HSE06": -95.3}, {"member": "n = 3 in 8 formula units, Ti₅Zr₃O₁₆", "note": "As the cell repeats, its added Zr atoms form endless rows of sites under 4.7 Å apart.", "r²SCAN+rVV10": -9.7, "PBEsol": -72.8, "LDA": -45.2, "HSE06": -100.4}, {"member": "n = 4 in 8 formula units, Ti₄Zr₄O₁₆", "note": "As the cell repeats, its added Zr atoms form an endless network of sites under 4.7 Å apart.", "r²SCAN+rVV10": -11.4, "PBEsol": -78.2, "LDA": -50.9, "HSE06": -102.1}, {"member": "n = 5 in 8 formula units, Ti₃Zr₅O₁₆", "note": "As the cell repeats, its remaining Ti atoms form endless rows of sites under 4.7 Å apart.", "r²SCAN+rVV10": -1.3, "PBEsol": -69.3, "LDA": -41.9, "HSE06": -94.9}, {"member": "n = 6 in 8 formula units, Ti₂Zr₆O₁₆", "note": "As the cell repeats, its remaining Ti atoms form endless rows of sites under 4.7 Å apart.", "r²SCAN+rVV10": 3.8, "PBEsol": -67.2, "LDA": -38.3, "HSE06": -91.0}], "agreement": {"margin": 1.5, "all methods": {"on_each_member's_sign": {"agree": 6, "disagree": 1, "too_close_to_tell": 1}, "on_each_pair's_order": {"agree": 16, "disagree": 6, "too_close_to_tell": 6}}, "PBEsol against r²SCAN+rVV10": {"on_each_member's_sign": {"agree": 6, "disagree": 1, "too_close_to_tell": 1}, "on_each_pair's_order": {"agree": 18, "disagree": 5, "too_close_to_tell": 5}, "mean_difference": -63.5, "mean_absolute_difference_as_percent_of_the_mean_size": 1069.1, "mean_absolute_difference_in_changes_between_members_as_percent_of_their_mean_size": 95.6}, "LDA against r²SCAN+rVV10": {"on_each_member's_sign": {"agree": 6, "disagree": 1, "too_close_to_tell": 1}, "on_each_pair's_order": {"agree": 19, "disagree": 5, "too_close_to_tell": 4}, "mean_difference": -35.8, "mean_absolute_difference_as_percent_of_the_mean_size": 602.5, "mean_absolute_difference_in_changes_between_members_as_percent_of_their_mean_size": 93.9}, "HSE06 against r²SCAN+rVV10": {"on_each_member's_sign": {"agree": 6, "disagree": 1, "too_close_to_tell": 1}, "on_each_pair's_order": {"agree": 19, "disagree": 2, "too_close_to_tell": 7}, "mean_difference": -90.4, "mean_absolute_difference_as_percent_of_the_mean_size": 1523.2, "mean_absolute_difference_in_changes_between_members_as_percent_of_their_mean_size": 60.8}}}, {"quantity": "the brookite phase's energy over the rutile one's, in meV per formula unit", "methods_and_checks": [{"for": ["n = 0"], "about": "DFT in VASP at 0 K, in small ordered cells, from structures that the learned potential PET-MAD proposed. Each functional has its own relaxations, but for HSE06, which is on the r²SCAN+rVV10 structures. Of the checks against measurements that bear on such cells, r²SCAN+rVV10 passed none and missed 1, as the members' records say. Every method here puts undoped anatase, brookite and α-PbO₂-type TiO₂ below rutile, though all three are measured to lie above it."}, {"for": ["n = 1 in 16 formula units, Ti₁₅ZrO₃₂", "n = 1 in 8 formula units, Ti₇ZrO₁₆", "n = 2 in 8 formula units, Ti₆Zr₂O₁₆", "n = 3 in 8 formula units, Ti₅Zr₃O₁₆", "n = 4 in 8 formula units, Ti₄Zr₄O₁₆", "n = 5 in 8 formula units, Ti₃Zr₅O₁₆", "n = 6 in 8 formula units, Ti₂Zr₆O₁₆"], "about": "DFT in VASP at 0 K, in small ordered cells, from structures that the learned potential PET-MAD proposed. Each functional has its own relaxations, but for HSE06, which is on the r²SCAN+rVV10 structures. Of the checks against measurements that bear on such cells, r²SCAN+rVV10 passed none and missed 1, as the members' records say. A doped cell is one arrangement in one shape of cell, either of which can decide the sign of a change. Every method here puts undoped anatase, brookite and α-PbO₂-type TiO₂ below rutile, though all three are measured to lie above it."}], "members": [{"member": "n = 0", "r²SCAN+rVV10": -15.7, "PBEsol": -41.3, "LDA": -31.4, "HSE06": -40.8}, {"member": "n = 1 in 16 formula units, Ti₁₅ZrO₃₂", "r²SCAN+rVV10": -18.8, "PBEsol": -44.6, "LDA": -34.6, "HSE06": -46.3}, {"member": "n = 1 in 8 formula units, Ti₇ZrO₁₆", "r²SCAN+rVV10": -25.3, "PBEsol": -48.9, "LDA": -41.3, "HSE06": -49.4}, {"member": "n = 2 in 8 formula units, Ti₆Zr₂O₁₆", "note": "As the cell repeats, its added Zr atoms form endless rows of sites under 4.7 Å apart.", "r²SCAN+rVV10": -28.0, "PBEsol": -52.0, "LDA": -43.3, "HSE06": -53.8}, {"member": "n = 3 in 8 formula units, Ti₅Zr₃O₁₆", "note": "As the cell repeats, its added Zr atoms form endless rows of sites under 4.7 Å apart. The brookite cell is partly rebuilt, since its framework has 1 bond that the ideal phase lacks.", "r²SCAN+rVV10": -37.9, "PBEsol": -58.2, "LDA": -61.9, "HSE06": -48.3}, {"member": "n = 4 in 8 formula units, Ti₄Zr₄O₁₆", "note": "As the cell repeats, its added Zr atoms form an endless network of sites under 4.7 Å apart. The brookite cell is partly rebuilt, since its framework has 3 bonds that the ideal phase lacks.", "r²SCAN+rVV10": -58.4, "PBEsol": -79.5, "LDA": -97.0, "HSE06": -51.8}, {"member": "n = 5 in 8 formula units, Ti₃Zr₅O₁₆", "note": "As the cell repeats, its remaining Ti atoms form endless rows of sites under 4.7 Å apart.", "r²SCAN+rVV10": -17.9, "PBEsol": -43.8, "LDA": -37.4, "HSE06": -43.7}, {"member": "n = 6 in 8 formula units, Ti₂Zr₆O₁₆", "note": "As the cell repeats, its remaining Ti atoms form endless rows of sites under 4.7 Å apart. From some starts the learned potential relaxed the brookite cell into another structure, which it put about 89 meV per formula unit lower, so that cell is probably only metastable.", "r²SCAN+rVV10": -5.3, "PBEsol": -34.2, "LDA": -25.5, "HSE06": -33.7}], "agreement": {"margin": 1.5, "all methods": {"on_each_member's_sign": {"agree": 8, "disagree": 0}, "on_each_pair's_order": {"agree": 24, "disagree": 3, "too_close_to_tell": 1}}, "PBEsol against r²SCAN+rVV10": {"on_each_member's_sign": {"agree": 8, "disagree": 0}, "on_each_pair's_order": {"agree": 27, "disagree": 0, "too_close_to_tell": 1}, "mean_difference": -24.4, "mean_absolute_difference_as_percent_of_the_mean_size": 94.2, "mean_absolute_difference_in_changes_between_members_as_percent_of_their_mean_size": 17.8}, "LDA against r²SCAN+rVV10": {"on_each_member's_sign": {"agree": 8, "disagree": 0}, "on_each_pair's_order": {"agree": 27, "disagree": 0, "too_close_to_tell": 1}, "mean_difference": -20.6, "mean_absolute_difference_as_percent_of_the_mean_size": 79.6, "mean_absolute_difference_in_changes_between_members_as_percent_of_their_mean_size": 42.6}, "HSE06 against r²SCAN+rVV10": {"on_each_member's_sign": {"agree": 8, "disagree": 0}, "on_each_pair's_order": {"agree": 24, "disagree": 2, "too_close_to_tell": 2}, "mean_difference": -20.1, "mean_absolute_difference_as_percent_of_the_mean_size": 83.8, "mean_absolute_difference_in_changes_between_members_as_percent_of_their_mean_size": 64.7}}}, {"quantity": "the α-PbO₂-type phase's energy over the rutile one's, in meV per formula unit", "methods_and_checks": [{"for": ["n = 0"], "about": "DFT in VASP at 0 K, in small ordered cells, from structures that the learned potential PET-MAD proposed. Each functional has its own relaxations, but for HSE06, which is on the r²SCAN+rVV10 structures. Of the checks against measurements that bear on such cells, r²SCAN+rVV10 passed none and missed 1, as the members' records say. Every method here puts undoped anatase, brookite and α-PbO₂-type TiO₂ below rutile, though all three are measured to lie above it."}, {"for": ["n = 1 in 16 formula units, Ti₁₅ZrO₃₂", "n = 1 in 8 formula units, Ti₇ZrO₁₆", "n = 2 in 8 formula units, Ti₆Zr₂O₁₆", "n = 3 in 8 formula units, Ti₅Zr₃O₁₆", "n = 4 in 8 formula units, Ti₄Zr₄O₁₆", "n = 5 in 8 formula units, Ti₃Zr₅O₁₆", "n = 6 in 8 formula units, Ti₂Zr₆O₁₆"], "about": "DFT in VASP at 0 K, in small ordered cells, from structures that the learned potential PET-MAD proposed. Each functional has its own relaxations, but for HSE06, which is on the r²SCAN+rVV10 structures. Of the checks against measurements that bear on such cells, r²SCAN+rVV10 passed none and missed 1, as the members' records say. A doped cell is one arrangement in one shape of cell, either of which can decide the sign of a change. Every method here puts undoped anatase, brookite and α-PbO₂-type TiO₂ below rutile, though all three are measured to lie above it."}], "members": [{"member": "n = 0", "r²SCAN+rVV10": -26.6, "PBEsol": -22.4, "LDA": -28.5, "HSE06": -6.2}, {"member": "n = 1 in 16 formula units, Ti₁₅ZrO₃₂", "r²SCAN+rVV10": -36.4, "PBEsol": -31.3, "LDA": -38.0, "HSE06": -18.2}, {"member": "n = 1 in 8 formula units, Ti₇ZrO₁₆", "r²SCAN+rVV10": -47.7, "PBEsol": -39.1, "LDA": -49.3, "HSE06": -25.0}, {"member": "n = 2 in 8 formula units, Ti₆Zr₂O₁₆", "note": "As the cell repeats, its added Zr atoms form endless rows of sites under 4.7 Å apart.", "r²SCAN+rVV10": -66.1, "PBEsol": -55.0, "LDA": -68.2, "HSE06": -39.0}, {"member": "n = 3 in 8 formula units, Ti₅Zr₃O₁₆", "note": "As the cell repeats, its added Zr atoms form endless rows of sites under 4.7 Å apart. The α-PbO₂-type cell ends in another form in the LDA than in r²SCAN+rVV10 and PBEsol, so their values are for different structures, in which some distances differ by about 0.6 Å or more, even at one volume. The α-PbO₂-type cell is partly rebuilt, since in the LDA its framework has 2 bonds that the ideal phase lacks.", "r²SCAN+rVV10": -52.2, "PBEsol": -42.8, "LDA": -57.3, "HSE06": -26.8}, {"member": "n = 4 in 8 formula units, Ti₄Zr₄O₁₆", "note": "As the cell repeats, its added Zr atoms form an endless network of sites under 4.7 Å apart. The α-PbO₂-type cell ends in another form in r²SCAN+rVV10 than in PBEsol and the LDA, so their values are for different structures, in which some distances differ by about 0.7 Å or more, even at one volume. The α-PbO₂-type cell is partly rebuilt, since in r²SCAN+rVV10 its framework has 4 bonds that the ideal phase lacks. The α-PbO₂-type cell is partly rebuilt, since in PBEsol and the LDA its framework has 6 bonds that the ideal phase lacks.", "r²SCAN+rVV10": -113.0, "PBEsol": -113.9, "LDA": -161.1, "HSE06": -60.9}, {"member": "n = 5 in 8 formula units, Ti₃Zr₅O₁₆", "note": "It has no value, as its own record explains."}, {"member": "n = 6 in 8 formula units, Ti₂Zr₆O₁₆", "note": "It has no value, as its own record explains."}], "agreement": {"margin": 1.5, "all methods": {"on_each_member's_sign": {"agree": 6, "disagree": 0}, "on_each_pair's_order": {"agree": 15, "disagree": 0}}, "PBEsol against r²SCAN+rVV10": {"on_each_member's_sign": {"agree": 6, "disagree": 0}, "on_each_pair's_order": {"agree": 15, "disagree": 0}, "mean_difference": 6.25, "mean_absolute_difference_as_percent_of_the_mean_size": 11.5, "mean_absolute_difference_in_changes_between_members_as_percent_of_their_mean_size": 15.0}, "LDA against r²SCAN+rVV10": {"on_each_member's_sign": {"agree": 6, "disagree": 0}, "on_each_pair's_order": {"agree": 15, "disagree": 0}, "mean_difference": -10.1, "mean_absolute_difference_as_percent_of_the_mean_size": 17.7, "mean_absolute_difference_in_changes_between_members_as_percent_of_their_mean_size": 46.3}, "HSE06 against r²SCAN+rVV10": {"on_each_member's_sign": {"agree": 6, "disagree": 0}, "on_each_pair's_order": {"agree": 15, "disagree": 0}, "mean_difference": 27.7, "mean_absolute_difference_as_percent_of_the_mean_size": 48.5, "mean_absolute_difference_in_changes_between_members_as_percent_of_their_mean_size": 36.6}}}, {"quantity": "the baddeleyite-type phase's energy over the rutile one's, in meV per formula unit", "methods_and_checks": [{"for": ["n = 0"], "about": "DFT in VASP at 0 K, in small ordered cells, from structures that the learned potential PET-MAD proposed. Each functional has its own relaxations, but for HSE06, which is on the r²SCAN+rVV10 structures. Of the checks against measurements that bear on such cells, r²SCAN+rVV10 passed none and missed 1, as the members' records say. Every method here puts undoped anatase, brookite and α-PbO₂-type TiO₂ below rutile, though all three are measured to lie above it."}, {"for": ["n = 2 in 8 formula units, Ti₆Zr₂O₁₆", "n = 3 in 8 formula units, Ti₅Zr₃O₁₆", "n = 4 in 8 formula units, Ti₄Zr₄O₁₆", "n = 5 in 8 formula units, Ti₃Zr₅O₁₆", "n = 6 in 8 formula units, Ti₂Zr₆O₁₆"], "about": "DFT in VASP at 0 K, in small ordered cells, from structures that the learned potential PET-MAD proposed. Each functional has its own relaxations, but for HSE06, which is on the r²SCAN+rVV10 structures. Of the checks against measurements that bear on such cells, r²SCAN+rVV10 passed none and missed 1, as the members' records say. A doped cell is one arrangement in one shape of cell, either of which can decide the sign of a change. Every method here puts undoped anatase, brookite and α-PbO₂-type TiO₂ below rutile, though all three are measured to lie above it."}], "members": [{"member": "n = 0", "note": "From some starts the learned potential relaxed the baddeleyite-type cell into another structure, which it put about 88 meV per formula unit lower, so that cell is probably only metastable.", "r²SCAN+rVV10": 54.9, "PBEsol": 13.9, "LDA": -42.7, "HSE06": 126.3}, {"member": "n = 2 in 8 formula units, Ti₆Zr₂O₁₆", "note": "As the cell repeats, its added Zr atoms form endless rows of sites under 4.7 Å apart.", "r²SCAN+rVV10": 6.8, "PBEsol": -24.6, "LDA": -81.0, "HSE06": 77.8}, {"member": "n = 3 in 8 formula units, Ti₅Zr₃O₁₆", "note": "As the cell repeats, its added Zr atoms form endless rows of sites under 4.7 Å apart. The baddeleyite-type cell may be better seen as another phase, since in r²SCAN+rVV10 1 of its Ti's octahedra has twisted into a trigonal prism.", "r²SCAN+rVV10": -34.2, "PBEsol": -53.0, "LDA": -106.6, "HSE06": 26.7}, {"member": "n = 4 in 8 formula units, Ti₄Zr₄O₁₆", "note": "As the cell repeats, its added Zr atoms form an endless network of sites under 4.7 Å apart. The baddeleyite-type cell ends in another form in the LDA than in r²SCAN+rVV10 and PBEsol, so their values are for different structures, in which some distances differ by about 0.6 Å or more, even at one volume. The functionals end in different forms of the baddeleyite-type cell, whose framework's bonds number 52 in r²SCAN+rVV10, 52 in PBEsol and 56 in the LDA.", "r²SCAN+rVV10": -117.4, "PBEsol": -114.0, "LDA": -161.5, "HSE06": -67.2}, {"member": "n = 5 in 8 formula units, Ti₃Zr₅O₁₆", "note": "As the cell repeats, its remaining Ti atoms form endless rows of sites under 4.7 Å apart.", "r²SCAN+rVV10": -92.3, "PBEsol": -108.4, "LDA": -165.4, "HSE06": -34.8}, {"member": "n = 6 in 8 formula units, Ti₂Zr₆O₁₆", "note": "As the cell repeats, its remaining Ti atoms form endless rows of sites under 4.7 Å apart.", "r²SCAN+rVV10": -134.6, "PBEsol": -149.8, "LDA": -209.4, "HSE06": -63.7}], "agreement": {"margin": 1.5, "all methods": {"on_each_member's_sign": {"agree": 3, "disagree": 3}, "on_each_pair's_order": {"agree": 13, "disagree": 2}}, "PBEsol against r²SCAN+rVV10": {"on_each_member's_sign": {"agree": 5, "disagree": 1}, "on_each_pair's_order": {"agree": 15, "disagree": 0}, "mean_difference": -19.9, "mean_absolute_difference_as_percent_of_the_mean_size": 28.6, "mean_absolute_difference_in_changes_between_members_as_percent_of_their_mean_size": 19.8}, "LDA against r²SCAN+rVV10": {"on_each_member's_sign": {"agree": 4, "disagree": 2}, "on_each_pair's_order": {"agree": 14, "disagree": 1}, "mean_difference": -75.0, "mean_absolute_difference_as_percent_of_the_mean_size": 102.2, "mean_absolute_difference_in_changes_between_members_as_percent_of_their_mean_size": 22.9}, "HSE06 against r²SCAN+rVV10": {"on_each_member's_sign": {"agree": 5, "disagree": 1}, "on_each_pair's_order": {"agree": 14, "disagree": 1}, "mean_difference": 63.6, "mean_absolute_difference_as_percent_of_the_mean_size": 86.8, "mean_absolute_difference_in_changes_between_members_as_percent_of_their_mean_size": 11.4}}}]}